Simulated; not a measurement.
{"formula": "CaMn2(PO4)2", "space_group": "C2/c", "property": "relaxed structure and formation energy", "method": {"name": "r²SCAN+U (U = 1.7 eV on Mn)", "program": "dft", "known_error": "On oxides and halides with a U in our tests, it missed measured formation enthalpies by 0.03 eV per atom and volumes by 1% on average. Its competing phases and elements may have used any of our builds. Put on one zero, their energies agreed within 0.13 meV per atom in nine of ten, but about one magnetic run in fifty ended in another state."}, "notes": ["The hull is built from a list of measured and predicted phases of these elements, in the same method. Most of those were relaxed by a learned potential and then loosely by DFT, which in a few left the potential's cell as it was.", "The energies of the metals with a U, and of O₂, F₂ and Cl₂, each have a shift that is fitted to measured formation enthalpies.", "A label such as Mn1 counts that element's sites, in the structure's order.", "The formation energy is relative to fcc Ca, Mn's fitted energy, black P (measured enthalpies usually start from red P or else from white P, which lies higher) and O₂'s fitted energy.", "In our tests on oxides of divalent Mn or Ni, the gap in r²SCAN with a U was mostly too narrow, by up to 1.8 eV.", "r²SCAN+U can choose the wrong magnetic order, or give one to a crystal that really has none."], "values": {"formation_energy_eV_per_atom": -2.692, "energy_above_hull_meV_per_atom": 5, "band_gap_eV": 3.81, "gap_is_direct": false, "least_direct_gap_eV": 3.96, "density_g_per_cm3": 3.4, "volume_Å3_per_atom": 12.79, "magnetic_order": "ferrimagnetic", "kind_of_order_is_decided_in_this_method": true, "net_moment_μB_per_formula_unit": 0.0, "dimensions_of_bonding": 3, "is_polar": false, "nearest_neighbours_Å": {"P–O": 1.52, "Mn–O": 2.03, "Ca–O": 2.31}, "neighbours": {"Ca": "7 O (5 at 2.31 to 2.39 and 2 at 2.71 to 2.72 Å)", "Mn1": "6 O (2 at 2.13, 2 at 2.15 and 2 at 2.38 Å) [MnO₆ octahedron, uneven bonds, angles 76 to 104°]", "Mn2": "4 O (2 at 2.03 and 2 at 2.07 Å) [MnO₄ tetrahedron, angles 101 to 132°]", "Mn3": "5 O at 2.06 to 2.21 Å [distorted MnO₅ square pyramid]", "P1 and P2": "4 O at 1.52 to 1.56 Å", "O1 and O3": "1 P at 1.55 Å and 2 Mn at 2.07 to 2.38 Å", "O2": "1 P at 1.56 Å, 2 Mn at 2.13 and 2.17 Å and 1 Ca at 2.71 Å", "O4, O6 and O8": "1 P at 1.54 Å, 1 Mn at 2.06 to 2.15 Å and 1 Ca at 2.37 to 2.38 Å", "O5": "1 P at 1.54 Å, 1 Mn at 2.03 Å (P–O–Mn 129°) and 1 Ca at 2.72 Å", "O7": "1 P at 1.52 Å and 2 Ca at 2.31 and 2.39 Å"}, "shortest_distances_of_other_pairs_Å": {"Mn–Mn": 3.3, "Ca–Mn": 3.57}, "lowest_mixture_of_other_formulas": [{"formula": "Mn3(PO4)2", "space_group": "P2_1/c", "share_of_atoms": 0.667, "formation_energy_eV_per_atom": -2.431, "structure_is_from": "the Materials Project"}, {"formula": "Ca3(PO4)2", "space_group": "R3", "share_of_atoms": 0.333, "formation_energy_eV_per_atom": -3.229, "structure_is_from": "the Materials Project"}], "energy_above_that_mixture_meV_per_atom": 5}, "structure": {"cell": {"a": 16.468, "b": 5.129, "c": 17.589, "beta": 116.47}, "sites": [["Ca", "8f", 0.2366, 0.0922, 0.1542], ["Mn", "4a", 0, 0, 0], ["Mn", "4e", 0, 0.692, 0.25], ["Mn", "8f", 0.1201, 0.4461, 0.9603], ["P", "8f", 0.0968, 0.4683, 0.6315], ["P", "8f", 0.1592, 0.0436, 0.3904], ["O", "8f", 0.0121, 0.4737, 0.6479], ["O", "8f", 0.0781, 0.3389, 0.0571], ["O", "8f", 0.1062, 0.0185, 0.9422], ["O", "8f", 0.1094, 0.1939, 0.603], ["O", "8f", 0.1162, 0.095, 0.8037], ["O", "8f", 0.1657, 0.3414, 0.3829], ["O", "8f", 0.182, 0.4423, 0.2087], ["O", "8f", 0.2451, 0.424, 0.0645]], "relaxed_in": "r²SCAN+U (U = 1.7 eV on Mn)", "before_relaxation": {"source": "a calculated one from the Materials Project", "space_group": "Cc", "cell": {"a": 17.49, "b": 5.094, "c": 17.484, "beta": 118.42}, "sites": [["Ca", "4a", 0, 0.1756, 0], ["Ca", "4a", 0.1834, 0.3232, 0.7103], ["Mn", "4a", 0.0874, 0.2512, 0.8533], ["Mn", "4a", 0.2489, 0.2918, 0.3939], ["Mn", "4a", 0.3409, 0.3478, 0.6046], ["Mn", "4a", 0.4336, 0.2906, 0.8151], ["P", "4a", 0.0585, 0.2321, 0.2219], ["P", "4a", 0.1239, 0.2695, 0.4881], ["P", "4a", 0.3248, 0.2105, 0.2457], ["P", "4a", 0.3584, 0.2119, 0.9637], ["O", "4a", 0.0641, 0.3265, 0.1421], ["O", "4a", 0.0653, 0.085, 0.41], ["O", "4a", 0.0885, 0.4469, 0.9621], ["O", "4a", 0.0929, 0.0522, 0.7481], ["O", "4a", 0.1167, 0.4187, 0.3], ["O", "4a", 0.1185, 0.1765, 0.5673], ["O", "4a", 0.2176, 0.2535, 0.4993], ["O", "4a", 0.2626, 0.2723, 0.8932], ["O", "4a", 0.263, 0.2801, 0.2831], ["O", "4a", 0.2966, 0.3893, 0.1655], ["O", "4a", 0.3168, 0.0896, 0.7248], ["O", "4a", 0.366, 0.0883, 0.4842], ["O", "4a", 0.3861, 0.3892, 0.0435], ["O", "4a", 0.4219, 0.2706, 0.3146], ["O", "4a", 0.4221, 0.2777, 0.9278], ["O", "4a", 0.4645, 0.2483, 0.71]]}}, "notes_on_the_results": {"notes": ["DFT reaches this structure both by itself and after a learned potential has taken the relaxation's first steps. No distortion of lower symmetry was looked for, except any that an order of spins or orbitals brings, so the crystal may be unstable against one.", "The crystal's relaxation began in space group Cc with 52 atoms in the primitive cell, and ended within 0.03 Å of the higher symmetry of space group C2/c.", "Through its 7 O, Ca shares edges with 2 Mn and 2 P, and corners with 2 Ca, 2 Mn and 3 P. Through its 6 O, Mn1 shares edges with 2 Ca and 2 Mn, and corners with 6 P. Through its 4 O, Mn2 shares corners with 2 Ca, 2 Mn (Mn–O–Mn 107°) and 4 P. Through its 5 O, Mn3 shares edges with 1 Ca and 1 Mn, and corners with 1 Ca, 1 Mn (Mn–O–Mn 107°) and 5 P. Through its 4 O, P1 shares an edge with 1 Ca, and corners with 2 Ca and 5 Mn. Through its 4 O, P2 shares an edge with 1 Ca, and corners with 1 Ca and 5 Mn.", "No other structure of this formula was found to lie lower.", "Occupations of the d shells' natural orbitals, out of 1 for each spin, with U = 1.7 eV on Mn: Mn1, majority 1.00 × 3, 0.99 × 2 and minority 0.09, 0.06, 0.03, 0.02 × 2; Mn3, majority 1.00 × 3, 0.99 × 2 and minority 0.10, 0.06, 0.03 × 2, 0.02; Mn2, majority 1.00 × 2, 0.99 × 3 and minority 0.08, 0.06, 0.04, 0.03, 0.02.", "The band gap runs from the top of the valence bands at the zone-boundary point k = (1, 0, 0) in the spin of the negative moments to the bottom of the conduction bands at Γ in the other. The least direct gap within one spin lies at Γ. Here k is in the reciprocal axes of the conventional cell."]}, "run_times": {"relaxation_and_ground_state": ["The learned potential PET-OMat, first guess at the structure, which DFT may not use (52 atoms): 18 s on 4 vCPUs (Intel Xeon).", "r²SCAN+U single point, 46 runs (spin-polarised): from 20 s (52 atoms, 25 k-points, light settings) to 2.5 min (104 atoms, 12 k-points, light settings) on 16 vCPUs, summing to 36 min.", "r²SCAN+U relaxation, 8 runs (spin-polarised): from 25 s (52 atoms, 15 k-points, 2 steps) to 3.9 min (104 atoms, 50 k-points, 2 steps) on 16 vCPUs, summing to 14 min.", "r²SCAN+U single point with band energies, 2 runs (52 atoms, 100 k-points, spin-polarised): 79 s (bands at 18 k-points) and 1.9 min (bands at 52 k-points) on 16 vCPUs (AMD EPYC).", "Together these used 14 vCPU-hours."]}}